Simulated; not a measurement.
{"film": "amorphous In–Zn oxide (In:Zn = 2:1)", "defect": "none", "method": "Plane-wave PAW DFT in VASP 6.6.1, with the potentials In_d, Ga_d_GW, Zn, O and H, at 450 eV, in a periodic amorphous cell of about 72 metal atoms, made self-consistent at the one k-point (¼, ¼, ¼). Each run begins with a rough one in PBEsol, which in a charged cell gives a BRMIX warning, as it starts from neutral atoms. Every run is a single point at a structure that r²SCAN relaxed in our DFT code, in a cell that a learned potential had quenched. r²SCAN and LAK are meta-GGAs, and HSE06 is a screened hybrid. A quadrupole coupling, as NMR sees it, is C_Q = eQV_zz/h, where V_zz is the largest principal value in size of the electric field gradient at the nucleus, with the atoms at rest and no spin. η is that tensor's asymmetry, from 0 to 1, and near 1 the sign of C_Q means little. Q is 2.85783 for ²H, −25.58 for ¹⁷O, 772 for ¹¹⁵In, 107 for ⁷¹Ga and 122 for ⁶⁷Zn, in mb (Pyykkö, Mol. Phys. 116, 1328, 2018), the last good to 8%. The cores are frozen, so their polarisation is left out. Semicore r²SCAN frees the s and p shells under the metals' d shells, with their _sv_GW potentials at 520 eV. In, Ga and Zn count as bonded to O within 2.65, 2.35 and 2.5 Å, and to H within 2.45, 2.2 and 2.25, and H to O within 1.3.", "film's_making": "The film is modelled by 8 cubic, periodic and stoichiometric cells of 168 atoms, with no surface and no hydrogen of their own. A learned potential cooled each from a melt, at 30 K/ps from 1,900 to 700 K, at no pressure. Most compositions were cooled more slowly, but those like this one then tend to crystallise. r²SCAN relaxed the cells to zero pressure, though a cube keeps a shear stress of about 1 GPa, and aged them: it put a vacancy (neutral, and +2) or a proton at each O, or a hydride beside each metal atom, relaxed, undid that and relaxed again, and kept any form that was over 0.04 eV lower with no O–O or metal–metal bond. A wider search can still find lower ones. A sputtered or ALD film isn't made so, and its structure may differ.", "known_errors": "Against PySCF's r²SCAN with all electrons in 11 small molecules, the gradients at In, Ga and Zn were on average 10 to 12% too small with the usual potentials, and 2 to 4% with semicore ones, which free the next s and p shells. With either they were about 4% too small at O, and 3% too large at H. In four cells of amorphous InGaZnO₄, semicore potentials raised In's by 10%, Ga's by 9% and Zn's by 4%. No value here is corrected for that. In five defects' cells with the usual potentials, a cutoff of 600 eV or four k-points moved an element's in r²SCAN by under 1% on average. No larger cell was tried, and no second code has repeated a film.", "lab_check": "Against seven measured couplings of Zn, Ga and O in crystalline oxides and hydroxides, r²SCAN's median miss was 20%, which misses our bar of 15%, LAK's 20% and HSE06's 18%. r²SCAN's were 20 to 26% too small at three Ga, 43% at the one Zn, and up to 17% too large at three O. With semicore potentials, which we tried afterwards, its median miss was 18%. We found none at In or H, or in a film.", "series": "Quadrupole couplings: perfect cells of amorphous In–Zn oxide (In:Zn = 2:1)", "cell": {"name": "cell 6", "atoms": "In48 Zn24 O96", "side_Å": 13.01, "film's_density_g/cm³": 6.48}, "¹¹⁵In": {"columns": "the atom (and its neighbours), its shortest and longest bonds in Å, C_Q in MHz in r²SCAN, LAK, HSE06 and semicore r²SCAN, and η in r²SCAN", "rows": ["0 (6 O) 2.09 2.55 -245 -243 -259 -264 0.95", "1 (5 O) 2.09 2.25 -219 -218 -230 -230 0.78", "2 (5 O) 2.03 2.64 -138 -138 -146 -151 0.87", "3 (6 O) 2.08 2.51 -308 -305 -326 -339 0.29", "4 (6 O) 2.12 2.53 202 200 212 233 0.85", "5 (5 O) 2.02 2.21 168 166 177 194 0.74", "6 (4 O) 2.07 2.14 172 171 181 199 0.81", "7 (6 O) 2.07 2.30 143 144 151 -152 0.95", "8 (6 O) 2.07 2.34 -243 -241 -256 -259 0.77", "9 (6 O) 2.08 2.35 -209 -208 -219 -216 0.85", "10 (6 O) 2.07 2.37 -260 -259 -272 -271 0.71", "11 (5 O) 2.09 2.15 133 131 140 152 0.49", "12 (6 O) 2.05 2.28 -247 -245 -257 -248 0.73", "13 (5 O) 2.12 2.23 119 118 124 146 0.17", "14 (6 O) 2.06 2.33 -169 -168 -178 182 0.96", "15 (6 O) 2.14 2.32 176 175 184 192 0.89", "16 (6 O) 2.06 2.33 -237 -236 -252 -249 0.77", "17 (6 O) 2.09 2.30 -135 -132 -144 -136 0.39", "18 (6 O) 2.09 2.34 -147 -147 -154 -159 0.53", "19 (5 O) 2.07 2.34 165 165 175 167 0.31", "20 (6 O) 2.04 2.35 -328 -325 -347 -342 0.16", "21 (5 O) 2.09 2.24 159 157 169 182 0.56", "22 (6 O) 2.17 2.42 219 218 230 244 0.23", "23 (5 O) 2.13 2.28 111 110 115 128 0.60", "24 (5 O) 2.05 2.25 -198 -197 -210 -217 0.77", "25 (6 O) 2.13 2.27 123 121 129 144 0.65", "26 (5 O) 2.07 2.28 -228 -226 -240 -245 0.69", "27 (5 O) 2.07 2.23 -206 -204 -217 -218 0.51", "28 (6 O) 2.14 2.27 -130 -129 -138 -146 0.29", "29 (6 O) 2.07 2.35 -190 -191 -199 -187 0.55", "30 (6 O) 2.12 2.23 -111 -109 -117 -110 0.50", "31 (6 O) 2.07 2.33 172 170 181 202 0.69", "32 (6 O) 2.10 2.28 88 87 93 -101 0.84", "33 (5 O) 2.04 2.17 118 116 125 120 0.40", "34 (6 O) 2.14 2.28 -134 -133 -141 -135 0.31", "35 (6 O) 2.14 2.26 173 172 183 186 0.91", "36 (5 O) 2.08 2.25 221 218 232 241 0.94", "37 (5 O) 2.04 2.22 -108 -108 -113 -119 0.92", "38 (5 O) 2.03 2.24 -268 -267 -284 -291 0.65", "39 (6 O) 2.07 2.46 230 227 242 247 0.84", "40 (6 O) 2.14 2.28 187 185 199 202 0.41", "41 (5 O) 2.04 2.17 -193 -191 -208 -216 0.81", "42 (5 O) 2.02 2.19 187 187 198 216 0.92", "43 (6 O) 2.09 2.26 190 188 201 210 0.84", "44 (4 O) 2.03 2.10 156 153 165 174 0.84", "45 (6 O) 2.13 2.32 -174 -173 -182 -179 0.32", "46 (5 O) 2.08 2.18 -136 -135 -143 -159 0.84", "47 (6 O) 2.09 2.40 -271 -270 -286 -280 0.71"], "mean_size_of_C_Q_MHz": {"all": {"r²SCAN": 184, "LAK": 183, "HSE06": 194, "semicore r²SCAN": 200}, "the 18 with 5 O": {"r²SCAN": 171, "LAK": 169, "HSE06": 180, "semicore r²SCAN": 188}, "the 28 with 6 O": {"r²SCAN": 194, "LAK": 193, "HSE06": 205, "semicore r²SCAN": 208}}}, "⁶⁷Zn": {"columns": "the atom (and its neighbours), its shortest and longest bonds in Å, C_Q in MHz in r²SCAN, LAK, HSE06 and semicore r²SCAN, and η in r²SCAN", "rows": ["48 (4 O) 1.89 2.10 -26.1 -26.6 -27.4 -27.3 0.77", "49 (5 O) 1.93 2.34 -19.9 -20.3 -20.7 -19.9 0.77", "50 (4 O) 1.87 2.06 22.8 23.1 23.2 22.6 0.80", "51 (4 O) 1.91 2.03 -17.1 -17.4 -17.9 -18.0 0.99", "52 (4 O) 1.89 2.12 -29.7 -30.0 -31.6 -31.6 0.68", "53 (5 O) 1.89 2.27 -28.0 -28.4 -29.1 -27.6 0.39", "54 (4 O) 1.97 2.01 -15.8 -16.0 -16.5 -16.2 0.26", "55 (4 O) 1.94 2.18 27.6 28.2 27.9 29.3 0.28", "56 (3 O) 1.87 1.97 49.4 50.4 50.0 51.1 0.21", "57 (5 O) 2.00 2.11 11.8 12.0 11.8 11.7 0.41", "58 (4 O) 1.98 2.12 -17.2 -17.6 -17.9 -18.7 0.81", "59 (4 O) 1.94 2.09 -21.6 -22.0 -22.7 -23.4 0.85", "60 (4 O) 1.98 2.02 20.9 21.4 21.2 21.8 0.09", "61 (4 O) 1.91 1.98 22.1 22.5 22.5 21.9 0.22", "62 (4 O) 1.94 2.01 -8.3 -8.5 -8.6 -8.8 0.74", "63 (4 O) 1.86 2.11 -35.9 -36.1 -37.6 -36.4 0.35", "64 (4 O) 1.92 1.98 -12.8 -13.1 -13.5 -13.8 0.76", "65 (4 O) 1.89 2.16 23.7 24.1 24.2 23.6 0.27", "66 (5 O) 1.90 2.21 13.4 13.7 13.7 12.9 0.45", "67 (4 O) 1.93 2.08 -22.0 -22.4 -23.4 -23.9 0.21", "68 (4 O) 1.96 2.06 -15.3 -15.6 -15.9 -15.9 0.46", "69 (4 O) 1.96 2.09 -12.7 -12.9 -13.0 -13.5 1.00", "70 (4 O) 1.86 2.09 25.6 26.2 26.1 26.3 0.54", "71 (4 O) 1.87 2.11 -25.7 -26.1 -26.8 -27.0 0.91"], "mean_size_of_C_Q_MHz": {"all": {"r²SCAN": 21.9, "LAK": 22.3, "HSE06": 22.6, "semicore r²SCAN": 22.6}, "the 19 with 4 O": {"r²SCAN": 21.2, "LAK": 21.6, "HSE06": 22.0, "semicore r²SCAN": 22.1}, "the 4 with 5 O": {"r²SCAN": 18.3, "LAK": 18.6, "HSE06": 18.8, "semicore r²SCAN": 18.0}}}, "¹⁷O": {"columns": "the atom (and its neighbours), its shortest and longest bonds in Å, C_Q in MHz in r²SCAN, LAK, HSE06 and semicore r²SCAN, and η in r²SCAN", "rows": ["72 (In3Zn) 1.91 2.46 3.39 3.17 3.56 3.39 0.41", "73 (In3) 2.07 2.17 5.73 5.33 6.04 5.74 0.69", "74 (In3) 2.07 2.21 5.04 4.63 5.34 5.05 0.48", "75 (In3Zn) 2.02 2.19 -1.68 -1.59 -1.78 -1.68 0.90", "76 (In4) 2.16 2.36 -2.08 -1.96 -2.19 -2.07 0.30", "77 (InZn2) 1.87 2.05 -4.58 -4.28 -4.87 -4.59 0.68", "78 (In2Zn2) 1.97 2.23 1.88 1.76 2.03 1.88 0.85", "79 (In4) 2.11 2.27 0.78 0.75 0.83 0.78 0.79", "80 (In4) 2.19 2.34 2.86 2.63 3.08 2.88 0.64", "81 (In4) 2.11 2.32 2.75 2.54 2.93 2.74 0.77", "82 (In4) 2.12 2.34 -2.15 -1.95 -2.32 -2.14 0.68", "83 (In3Zn) 1.95 2.26 2.15 2.14 2.18 2.14 0.73", "84 (In2Zn) 1.86 2.09 3.91 3.63 4.13 3.91 0.61", "85 (In2Zn) 1.89 2.21 4.50 4.25 4.71 4.51 0.45", "86 (In3Zn) 1.99 2.21 -3.03 -2.82 -3.22 -3.01 0.12", "87 (Zn4) 1.89 2.03 3.24 3.11 3.36 3.23 0.20", "88 (In2Zn2) 2.02 2.13 -2.92 -2.73 -3.13 -2.92 0.66", "89 (In3Zn) 2.06 2.30 1.45 1.28 1.65 1.46 0.67", "90 (In4) 2.10 2.28 -1.11 -1.05 -1.18 -1.11 0.46", "91 (In2Zn2) 2.01 2.28 1.86 1.82 1.83 1.84 0.50", "92 (In3) 2.04 2.12 5.12 4.72 5.42 5.11 0.50", "93 (In3Zn) 1.98 2.30 1.58 1.50 1.62 1.58 0.73", "94 (In2Zn) 1.97 2.14 2.89 2.65 3.03 2.89 0.69", "95 (In3) 2.07 2.18 1.68 1.53 1.79 1.67 0.89", "96 (In2Zn2) 1.99 2.17 -2.16 -2.08 -2.16 -2.14 0.86", "97 (InZn3) 1.94 2.30 -2.80 -2.69 -2.91 -2.78 0.47", "98 (In3Zn) 1.94 2.21 -2.16 -2.03 -2.31 -2.15 0.89", "99 (In4) 2.09 2.28 -2.39 -2.30 -2.46 -2.38 0.79", "100 (In2Zn2) 1.93 2.42 5.73 5.30 6.02 5.73 0.70", "101 (In3Zn) 1.93 2.23 1.90 1.83 1.91 1.87 0.84", "102 (InZn3) 2.01 2.11 -3.06 -2.91 -3.26 -3.04 0.31", "103 (In3Zn) 2.04 2.35 2.05 1.91 2.20 2.06 0.43", "104 (In2Zn2) 1.87 2.26 -2.40 -2.26 -2.43 -2.38 0.58", "105 (In2Zn) 1.86 2.10 4.55 4.09 4.90 4.56 0.65", "106 (InZn3) 1.89 2.14 2.08 2.01 2.15 2.09 0.27", "107 (In2Zn) 1.87 2.09 -4.01 -3.83 4.22 -3.98 0.99", "108 (In3Zn) 1.98 2.30 2.03 1.91 2.21 2.04 0.80", "109 (In4) 2.10 2.27 -1.94 -1.78 -2.08 -1.91 0.83", "110 (In2Zn2) 1.89 2.21 2.56 2.35 2.74 2.56 0.76", "111 (In4) 2.10 2.35 3.17 2.89 3.42 3.16 0.07", "112 (In3) 2.02 2.07 5.07 4.54 5.41 5.07 0.20", "113 (InZn3) 1.93 2.24 1.22 1.17 1.23 1.20 0.44", "114 (In4) 2.21 2.40 2.34 2.13 2.57 2.36 0.55", "115 (In3Zn) 2.00 2.28 2.32 2.20 2.37 2.31 0.71", "116 (In3Zn) 1.98 2.27 -3.03 -2.83 -3.21 -3.01 0.06", "117 (In3Zn) 1.90 2.25 1.68 1.47 1.84 1.68 0.68", "118 (In3Zn) 2.07 2.14 3.24 3.00 3.43 3.21 0.83", "119 (In3Zn) 1.94 2.20 2.25 2.10 2.41 2.25 0.71", "120 (In2Zn2) 1.98 2.23 1.38 1.24 1.50 1.39 0.69", "121 (In2Zn) 2.02 2.34 -5.18 -4.86 -5.52 -5.16 0.51", "122 (In3Zn) 1.99 2.23 3.61 3.44 3.75 3.59 0.66", "123 (In4) 2.19 2.28 1.72 1.62 1.79 1.70 0.87", "124 (In2Zn) 1.96 2.13 3.05 2.74 3.28 3.03 0.64", "125 (In4) 2.10 2.26 3.84 3.58 4.08 3.83 0.19", "126 (In2Zn2) 1.96 2.28 4.07 3.89 4.22 4.06 0.41", "127 (In4) 2.08 2.22 1.74 1.61 1.78 1.72 0.58", "128 (In3Zn) 2.07 2.21 -2.67 -2.57 -2.77 -2.65 0.82", "129 (In2Zn2) 2.02 2.19 -1.53 -1.46 -1.64 -1.54 0.88", "130 (In2Zn) 2.01 2.15 5.06 4.81 5.26 5.05 0.67", "131 (In2Zn2) 1.97 2.18 -2.40 -2.26 -2.53 -2.40 0.71", "132 (In3Zn) 2.09 2.20 3.10 2.77 3.39 3.09 0.77", "133 (In2Zn) 1.88 2.13 5.71 5.23 6.00 5.71 0.60", "134 (In3Zn) 2.02 2.34 4.97 4.49 5.34 4.99 0.29", "135 (In3Zn) 2.00 2.21 3.17 3.09 3.27 3.16 0.43", "136 (In4) 2.14 2.28 -2.66 -2.57 -2.76 -2.65 0.40", "137 (In4) 2.15 2.51 2.45 2.28 2.60 2.45 0.20", "138 (In3) 2.03 2.13 4.86 4.44 5.17 4.86 0.58", "139 (In3Zn) 2.16 2.32 -2.86 -2.70 -3.07 -2.86 0.57", "140 (In3Zn) 1.96 2.37 4.03 3.82 4.24 4.03 0.21", "141 (InZn3) 1.92 2.14 4.08 3.88 4.20 4.07 0.85", "142 (In3Zn2) 1.98 2.53 -2.09 -1.98 -2.16 -2.07 0.87", "143 (In3Zn) 1.91 2.33 2.90 2.69 3.07 2.89 0.70", "144 (In3Zn) 2.06 2.37 2.45 2.22 2.63 2.46 0.52", "145 (In4) 2.07 2.33 -2.65 -2.45 -2.81 -2.63 0.59", "146 (In3Zn) 2.10 2.27 1.95 1.85 2.09 1.95 0.66", "147 (In2Zn2) 2.01 2.13 -2.26 -2.07 -2.49 -2.26 0.35", "148 (In4) 2.07 2.25 2.10 1.88 2.30 2.09 0.43", "149 (In3Zn) 1.95 2.33 1.37 1.28 1.41 1.35 0.10", "150 (In3Zn) 2.01 2.26 2.19 2.04 2.27 2.18 0.11", "151 (In2Zn2) 1.93 2.24 3.80 3.65 3.93 3.78 0.84", "152 (In3Zn) 1.98 2.19 3.59 3.31 3.83 3.58 0.55", "153 (In3Zn) 2.03 2.19 1.23 1.12 1.36 1.22 0.69", "154 (In3) 2.04 2.15 6.01 5.58 6.29 5.99 0.63", "155 (In2Zn2) 1.98 2.26 -3.49 -3.44 -3.58 -3.45 0.39", "156 (InZn3) 1.94 2.23 -2.25 -2.16 -2.27 -2.23 0.63", "157 (In3Zn) 1.97 2.35 5.41 5.15 5.63 5.40 0.17", "158 (In3) 2.09 2.12 4.90 4.45 5.23 4.89 0.57", "159 (In3Zn) 1.97 2.25 2.12 2.07 2.17 2.13 0.40", "160 (In3Zn) 2.10 2.20 -2.14 -2.00 -2.29 -2.14 0.47", "161 (In3Zn) 2.07 2.19 2.06 1.96 2.23 2.08 0.81", "162 (In4) 2.20 2.33 1.74 1.68 1.82 1.74 0.34", "163 (In3) 2.05 2.15 3.16 2.84 3.41 3.17 0.51", "164 (In2Zn) 1.94 2.08 4.89 4.51 5.19 4.88 0.58", "165 (In3Zn) 1.91 2.64 3.64 3.34 3.81 3.63 0.50", "166 (In4) 2.12 2.55 2.02 1.81 2.17 2.02 0.57", "167 (In3Zn) 2.12 2.30 2.12 2.06 2.13 2.12 0.38"], "mean_size_of_C_Q_MHz": {"all": {"r²SCAN": 2.95, "LAK": 2.75, "HSE06": 3.11, "semicore r²SCAN": 2.94}, "the 20 with 3 metals": {"r²SCAN": 4.49, "LAK": 4.15, "HSE06": 4.76, "semicore r²SCAN": 4.49}, "the 75 with 4 metals": {"r²SCAN": 2.55, "LAK": 2.39, "HSE06": 2.69, "semicore r²SCAN": 2.54}}}, "run_times": ["r²SCAN ground state, with core levels and field gradients, in VASP (168 atoms): 589 s on 16 vCPUs (Intel Xeon).", "LAK ground state, with core levels and field gradients, in VASP (168 atoms): 744 s on 16 vCPUs (Intel Xeon).", "HSE06 ground state, with core levels and field gradients, in VASP (168 atoms): 2,416 s on 16 vCPUs (Intel Xeon).", "semicore r²SCAN ground state, with core levels and field gradients, in VASP (168 atoms): 1,981 s on 16 vCPUs (Intel Xeon)."]}